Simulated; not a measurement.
{"formula": "La6ScIn", "space_group": "P4/mmm", "property": "magnetic moments under pressure", "method": {"name": "r²SCAN, from cells of slightly less and more volume with the shape and atoms relaxed, at 0 K", "program": "dft", "known_error": "In our tests of r²SCAN on three strongly magnetic metals, the net moment's fall with pressure was within 12% of the measured one in two of them, but three times too small in YFe₂, and in 29 crystals whose d ln m/d ln V was 1 or more, another meta-GGA found no magnetic order in half, and typically differed by a factor of two in the rest."}, "caution": "The crystal's structure or ground state is in some doubt; see the notes after the results.", "structure": {"cell": {"a": 5.123, "c": 10.301}, "sites": [["La", "1a", 0, 0, 0], ["La", "1b", 0, 0, 0.5], ["La", "4i", 0, 0.5, 0.2525], ["Sc", "1c", 0.5, 0.5, 0], ["In", "1d", 0.5, 0.5, 0.5]], "relaxed_in": "r²SCAN", "starting_structure": "a calculated one from the Alexandria database"}, "values": {"log_moment_slope_with_log_volume": 4.38, "hydrostatic_bulk_modulus_GPa": 31.3}, "ground_state": {"method": "r²SCAN", "program": "dft", "energy_above_hull_meV_per_atom": 40, "magnetic_order": "antiferromagnetic"}, "notes_on_the_results": {"notes": ["With 2% less and more volume (steps of 0.02 in ln V), and the shape and atoms relaxed, in the same magnetic order, the pressure changes by +0.65 and −0.60 GPa, which is a bulk modulus of 31.3 GPa. Each 1% of volume changes a by 0.35% and c by 0.30%.", "The integral of the spin density's size, which is 0.34 μB per atom, changes by −8.73% when squeezed and by +8.78% when stretched, so d ln m/d ln V is 4.38.", "The remaining notes are on the crystal's structure and ground state.", "Only some starts reach its moments, and DFT often gives such a metal moments that the real one lacks, so this one's may not be real."]}, "run_times": {"this_property": ["r²SCAN relaxation in a fixed cell, 7 runs (16 atoms, 200 k-points, spin-polarised): from 51 s (1 step) to 4.0 min (3 steps) on 16 vCPUs, summing to 12 min."]}}